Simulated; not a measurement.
{"formula": "C12H8N4O", "space_group": "Fdd2", "property": "Bader charges", "method": {"name": "r²SCAN+rVV10, with Bader's analysis of the density", "program": "our DFT code", "known_error": "In our tests on over 100 crystals, our DFT code's and VASP's mean charges of an element differed by 0.01 e in the median, and by about 0.3 e at most, in perchlorates, where our DFT code's match a calculation with all the electrons."}, "notes": ["Sites are numbered by element in the order of the structure's list, and are given only where an element's atoms differ by 0.05 e or more.", "A Bader charge is not an oxidation state: in a salt it's usually smaller, and in an alloy it also counts how the atoms share the space.", "Our own script averages the atoms' charges, and gives any maximum of the density on a bond between two like atoms of a non-metal or metalloid to those atoms.", "The remaining notes are on the crystal's structure and ground state.", "In a crystal of molecules, the gap in r²SCAN+rVV10 was typically 35 to 45% narrower than by G₀W₀ in our tests."], "structure": {"cell": {"a": 12.742, "b": 21.523, "c": 7.574}, "sites": [["C", "16b", 0.017, 0.1723, 0.007], ["C", "16b", 0.0322, 0.1308, 0.869], ["C", "16b", 0.0441, 0.4795, 0.8367], ["C", "16b", 0.0672, 0.2297, 1], ["C", "16b", 0.0968, 0.1481, 0.7299], ["C", "16b", 0.1072, 0.4567, 0.9848], ["H", "16b", -0.0051, 0.0857, 0.8682], ["H", "16b", 0.0323, 0.3393, 0.6187], ["H", "16b", 0.0575, 0.2632, 0.106], ["H", "16b", 0.1111, 0.1163, 0.6216], ["O", "8a", 0, 0, 0.0712], ["N", "16b", 0.0697, 0.4675, 0.6731], ["N", "16b", 0.1213, 0.4973, 0.1169]], "relaxed_in": "r²SCAN+rVV10", "starting_structure": "a measured one from the Crystallography Open Database"}, "values": {"mean_charges_e": {"C": 0.28, "H": 0.08, "O": -0.36, "N": -0.91}, "charges_of_unlike_sites_e": {"C1": -0.03, "C2": -0.03, "C3": 0.58, "C4": 0.57, "C5": -0.02, "C6": 0.59, "N1": -0.54, "N2": -1.27}, "mean_basin_volumes_Å3": {"C": 10.4, "H": 6.4, "O": 12.5, "N": 15.8}}, "ground_state": {"method": "r²SCAN+rVV10", "program": "our DFT code", "energy_above_hull_meV_per_atom": 351, "magnetic_order": "none"}, "notes_on_the_results": {"notes": ["The basins leave out 3% of the cell, where the density is under 0.001 electrons per bohr³.", "The remaining notes are on the crystal's structure and ground state.", "Its volume ends 7% smaller than in the measured structure from which it began. The calculation leaves out thermal and zero-point expansion."]}, "run_times": {"this_property": ["Our DFT code, r²SCAN+rVV10 single point with Bader charges (50 atoms, 75 k-points): 36 s on 16 vCPUs (AMD EPYC)."]}}